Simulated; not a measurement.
{"material": "amorphous La₀.₈Al₀.₂O₁.₅ on GaN", "family": "amorphous insulators on GaN and silicon carbide", "design": {"channel": "GaN", "host": "La", "guest": "Al", "share": 0.2, "nitrogen": 0}, "what": "one periodic stack of amorphous La₀.₈Al₀.₂O₁.₅ and GaN(0001), with two interfaces", "formula": "Al8Ga120La32H18N120O69", "method": "Quenched from the melt with the learned potential PET-MAD, and partly relaxed in r²SCAN with the channel's inner planes held. The barriers use this stack's line-up, HSE06 edges for the channel, and dielectric-dependent PBE0 edges for the vibrating glass. The channel is two mirrored halves, whose backs are capped with hydrogen and face each other across a gap.", "check_against_measurements": {"summary": "Barriers for holes were compared with 18 photoemission values from three groups, mostly of simple oxides on GaN. A change of insulator within one group's values was 0.63 eV off, against 1.03 eV for predicting no change, but among the metal oxides alone it was hardly better than predicting no change. Barriers for electrons failed the same check (1.6 eV off, no better than no change), and oxynitrides, the interface's own dipole and the other properties are unchecked.", "properties": {"barrier for holes": {"bar": "missed, with an error in a change of 0.63 eV, where 0.5 was allowed and predicting no change gives 1.03", "least_change_taken_as_resolved": "0.65 eV"}}, "failed": {"barrier for electrons": "an error in a change of 1.63 eV, against a bar of 0.50 and 1.60 for predicting no change"}}, "known_limit": "Against 12 measured cases on GaN and SiC, ten of this method's conduction edges were within about 0.8 eV, as often high as low. MgO's was about 3 eV too low, and that of an oxide of Al and Ti 1.5 eV too high. So a change in the barrier for electrons between insulators was no better than predicting none.", "caveats": ["By our own rule, a cell is partly crystallised if its cations' strongest Bragg peak is over half a perfect crystal's. Glassy ones have 0.15 to 0.4 of it, and some lie between.", "The hybrid's gaps of these glasses can miss those of real films by about 2 eV either way. Silica's is 9.9 eV against a measured 8.9 (Afanas'ev and Stesmans, 2000), and MgO's barriers on GaN are 2.3 eV for holes and 0.1 for electrons, against a measured 1.2 and 2.8 (Supardan and colleagues, 2019)."], "against_photoemission": "This very pair wasn't compared. In the check's La₂O₃ on GaN, the barrier for holes is 0.97 eV below one group's measured value. This design may miss by another amount.", "quench_ps": 13.8, "partly_crystallised": false, "strongest_bragg_peak_of_the_cations": 0.234, "barriers_ev": {"electrons": 2.205, "holes": 0.13}, "r2scan_gap_at_one_k_point_ev": 1.953, "largest_force_left_ev_angstrom": 0.102, "structure_from_learned_potential": {"lattice_angstrom": [[9.567, 5.524, 0.0], [-9.567, 5.524, 0.0], [0.0, 0.0, 47.432]], "sites_fractional": [["Ga", 0.004, 0.4991, 0.5924], ["Ga", 0.1684, 0.8353, 0.5928], ["Ga", 0.0049, 0.9996, 0.5838], ["Ga", 0.1626, 0.3299, 0.5938], ["Ga", 0.3358, 0.6675, 0.593], ["Ga", 0.3437, 0.1682, 0.5943], ["Ga", 0.5013, 0.4963, 0.5909], ["Ga", 0.6735, 0.832, 0.5946], ["Ga", 0.5028, 0.0003, 0.5832], ["Ga", 0.677, 0.334, 0.5912], ["Ga", 0.8371, 0.6645, 0.5886], ["Ga", 0.8287, 0.1569, 0.5911], ["N", 0.1706, 0.6694, 0.5789], ["N", 0.3342, 0.9992, 0.578], ["N", 0.1744, 0.1676, 0.5794], ["N", 0.3326, 0.4973, 0.5792], ["N", 0.5077, 0.8337, 0.5791], ["N", 0.5064, 0.3325, 0.5783], ["N", 0.6671, 0.6657, 0.5779], ["N", 0.8347, 0.9931, 0.5773], ["N", 0.6687, 0.1653, 0.5761], ["N", 0.8403, 0.5002, 0.5769], ["N", 0.0039, 0.8328, 0.5766], ["N", 0.9965, 0.3278, 0.5785], ["Ga", 0.1669, 0.6667, 0.5374], ["Ga", 0.3312, 0.0, 0.5361], ["Ga", 0.1701, 0.1696, 0.5367], ["Ga", 0.3331, 0.4995, 0.5375], ["Ga", 0.5009, 0.8309, 0.5364], ["Ga", 0.5011, 0.3333, 0.5371], ["Ga", 0.6662, 0.6666, 0.5368], ["Ga", 0.8314, 0.9987, 0.5359], ["Ga", 0.6686, 0.1687, 0.5352], ["Ga", 0.8346, 0.4995, 0.5362], ["Ga", 0.0005, 0.8317, 0.5353], ["Ga", 0.9999, 0.3332, 0.5373], ["N", 0.0, 0.5, 0.5233], ["N", 0.1667, 0.8333, 0.5233], ["N", 0.0, 0.0, 0.5233], ["N", 0.1667, 0.3333, 0.5233], ["N", 0.3333, 0.6667, 0.5233], ["N", 0.3333, 0.1667, 0.5233], ["N", 0.5, 0.5, 0.5233], ["N", 0.6667, 0.8333, 0.5233], ["N", 0.5, 0.0, 0.5233], ["N", 0.6667, 0.3333, 0.5233], ["N", 0.8333, 0.6667, 0.5233], ["N", 0.8333, 0.1667, 0.5233], ["Ga", 0.0, 0.5, 0.482], ["Ga", 0.1667, 0.8333, 0.482], ["Ga", 0.0, 0.0, 0.482], ["Ga", 0.1667, 0.3333, 0.482], ["Ga", 0.3333, 0.6667, 0.482], ["Ga", 0.3333, 0.1667, 0.482], ["Ga", 0.5, 0.5, 0.482], ["Ga", 0.6667, 0.8333, 0.482], ["Ga", 0.5, 0.0, 0.482], ["Ga", 0.6667, 0.3333, 0.482], ["Ga", 0.8333, 0.6667, 0.482], ["Ga", 0.8333, 0.1667, 0.482], ["N", 0.1667, 0.6667, 0.4685], ["N", 0.3333, 1.0, 0.4685], ["N", 0.1667, 0.1667, 0.4685], ["N", 0.3333, 0.5, 0.4685], ["N", 0.5, 0.8333, 0.4685], ["N", 0.5, 0.3333, 0.4685], ["N", 0.6667, 0.6667, 0.4685], ["N", 0.8333, 1.0, 0.4685], ["N", 0.6667, 0.1667, 0.4685], ["N", 0.8333, 0.5, 0.4685], ["N", 0.0, 0.8333, 0.4685], ["N", 1.0, 0.3333, 0.4685], ["Ga", 0.1667, 0.6667, 0.4273], ["Ga", 0.3333, 1.0, 0.4273], ["Ga", 0.1667, 0.1667, 0.4273], ["Ga", 0.3333, 0.5, 0.4273], ["Ga", 0.5, 0.8333, 0.4273], ["Ga", 0.5, 0.3333, 0.4273], ["Ga", 0.6667, 0.6667, 0.4273], ["Ga", 0.8333, 1.0, 0.4273], ["Ga", 0.6667, 0.1667, 0.4273], ["Ga", 0.8333, 0.5, 0.4273], ["Ga", 0.0, 0.8333, 0.4273], ["Ga", 1.0, 0.3333, 0.4273], ["N", 0.0, 0.5, 0.4138], ["N", 0.1667, 0.8333, 0.4138], ["N", 0.0, 0.0, 0.4138], ["N", 0.1667, 0.3333, 0.4138], ["N", 0.3333, 0.6667, 0.4138], ["N", 0.3333, 0.1667, 0.4138], ["N", 0.5, 0.5, 0.4138], ["N", 0.6667, 0.8333, 0.4138], ["N", 0.5, 0.0, 0.4138], ["N", 0.6667, 0.3333, 0.4138], ["N", 0.8333, 0.6667, 0.4138], ["N", 0.8333, 0.1667, 0.4138], ["Ga", 0.0, 0.5, 0.3725], ["Ga", 0.1667, 0.8333, 0.3725], ["Ga", 0.0, 0.0, 0.3725], ["Ga", 0.1667, 0.3333, 0.3725], ["Ga", 0.3333, 0.6667, 0.3725], ["Ga", 0.3333, 0.1667, 0.3725], ["Ga", 0.5, 0.5, 0.3725], ["Ga", 0.6667, 0.8333, 0.3725], ["Ga", 0.5, 0.0, 0.3725], ["Ga", 0.6667, 0.3333, 0.3725], ["Ga", 0.8333, 0.6667, 0.3725], ["Ga", 0.8333, 0.1667, 0.3725], ["N", 0.1667, 0.6667, 0.359], ["N", 0.3333, 1.0, 0.359], ["N", 0.1667, 0.1667, 0.359], ["N", 0.3333, 0.5, 0.359], ["N", 0.5, 0.8333, 0.359], ["N", 0.5, 0.3333, 0.359], ["N", 0.6667, 0.6667, 0.359], ["N", 0.8333, 1.0, 0.359], ["N", 0.6667, 0.1667, 0.359], ["N", 0.8333, 0.5, 0.359], ["N", 0.0, 0.8333, 0.359], ["N", 1.0, 0.3333, 0.359], ["H", 0.3333, 1.0, 0.3375], ["H", 0.1667, 0.1667, 0.3375], ["H", 0.3333, 0.5, 0.3375], ["H", 0.5, 0.8333, 0.3375], ["H", 0.6667, 0.6667, 0.3375], ["H", 0.6667, 0.1667, 0.3375], ["H", 0.8333, 0.5, 0.3375], ["H", 0.0, 0.8333, 0.3375], ["H", 1.0, 0.3333, 0.3375], ["Ga", 0.0002, 0.4962, 0.0092], ["Ga", 0.1668, 0.8344, 0.0026], ["Ga", 0.9995, 0.0002, 0.0007], ["Ga", 0.1704, 0.3374, 0.9996], ["Ga", 0.3349, 0.6691, 0.0014], ["Ga", 0.3319, 0.1648, 0.0022], ["Ga", 0.5037, 0.4961, 0.9992], ["Ga", 0.6627, 0.826, 0.9978], ["Ga", 0.504, 0.0012, 0.0014], ["Ga", 0.6645, 0.3271, 0.0008], ["Ga", 0.8365, 0.6654, 1.0], ["Ga", 0.8304, 0.1641, 0.9985], ["N", 0.1658, 0.6663, 0.0147], ["N", 0.3353, 1.0, 0.0149], ["N", 0.1664, 0.1689, 0.0138], ["N", 0.339, 0.5032, 0.013], ["N", 0.502, 0.8329, 0.014], ["N", 0.4998, 0.3303, 0.0142], ["N", 0.6683, 0.6619, 0.0131], ["N", 0.83, 0.9965, 0.0121], ["N", 0.6687, 0.1656, 0.0144], ["N", 0.8317, 0.4954, 0.014], ["N", 0.0001, 0.8334, 0.0142], ["N", 0.9996, 0.3287, 0.0142], ["Ga", 0.1687, 0.6686, 0.0564], ["Ga", 0.3345, 0.0007, 0.0556], ["Ga", 0.1665, 0.1668, 0.055], ["Ga", 0.3347, 0.5003, 0.0545], ["Ga", 0.5015, 0.8337, 0.0549], ["Ga", 0.4999, 0.3335, 0.0552], ["Ga", 0.6664, 0.6663, 0.0543], ["Ga", 0.8321, 0.9989, 0.0539], ["Ga", 0.6673, 0.1665, 0.0551], ["Ga", 0.8309, 0.4997, 0.0559], ["Ga", 0.9996, 0.8335, 0.0552], ["Ga", 0.9997, 0.3297, 0.0558], ["N", 0.0, 0.5, 0.0682], ["N", 0.1667, 0.8333, 0.0682], ["N", 0.0, 0.0, 0.0682], ["N", 0.1667, 0.3333, 0.0682], ["N", 0.3333, 0.6667, 0.0682], ["N", 0.3333, 0.1667, 0.0682], ["N", 0.5, 0.5, 0.0682], ["N", 0.6667, 0.8333, 0.0682], ["N", 0.5, 0.0, 0.0682], ["N", 0.6667, 0.3333, 0.0682], ["N", 0.8333, 0.6667, 0.0682], ["N", 0.8333, 0.1667, 0.0682], ["Ga", 0.0, 0.5, 0.1095], ["Ga", 0.1667, 0.8333, 0.1095], ["Ga", 0.0, 0.0, 0.1095], ["Ga", 0.1667, 0.3333, 0.1095], ["Ga", 0.3333, 0.6667, 0.1095], ["Ga", 0.3333, 0.1667, 0.1095], ["Ga", 0.5, 0.5, 0.1095], ["Ga", 0.6667, 0.8333, 0.1095], ["Ga", 0.5, 0.0, 0.1095], ["Ga", 0.6667, 0.3333, 0.1095], ["Ga", 0.8333, 0.6667, 0.1095], ["Ga", 0.8333, 0.1667, 0.1095], ["N", 0.1667, 0.6667, 0.123], ["N", 0.3333, 1.0, 0.123], ["N", 0.1667, 0.1667, 0.123], ["N", 0.3333, 0.5, 0.123], ["N", 0.5, 0.8333, 0.123], ["N", 0.5, 0.3333, 0.123], ["N", 0.6667, 0.6667, 0.123], ["N", 0.8333, 1.0, 0.123], ["N", 0.6667, 0.1667, 0.123], ["N", 0.8333, 0.5, 0.123], ["N", 0.0, 0.8333, 0.123], ["N", 1.0, 0.3333, 0.123], ["Ga", 0.1667, 0.6667, 0.1643], ["Ga", 0.3333, 1.0, 0.1643], ["Ga", 0.1667, 0.1667, 0.1643], ["Ga", 0.3333, 0.5, 0.1643], ["Ga", 0.5, 0.8333, 0.1643], ["Ga", 0.5, 0.3333, 0.1643], ["Ga", 0.6667, 0.6667, 0.1643], ["Ga", 0.8333, 1.0, 0.1643], ["Ga", 0.6667, 0.1667, 0.1643], ["Ga", 0.8333, 0.5, 0.1643], ["Ga", 0.0, 0.8333, 0.1643], ["Ga", 1.0, 0.3333, 0.1643], ["N", 0.0, 0.5, 0.1778], ["N", 0.1667, 0.8333, 0.1778], ["N", 0.0, 0.0, 0.1778], ["N", 0.1667, 0.3333, 0.1778], ["N", 0.3333, 0.6667, 0.1778], ["N", 0.3333, 0.1667, 0.1778], ["N", 0.5, 0.5, 0.1778], ["N", 0.6667, 0.8333, 0.1778], ["N", 0.5, 0.0, 0.1778], ["N", 0.6667, 0.3333, 0.1778], ["N", 0.8333, 0.6667, 0.1778], ["N", 0.8333, 0.1667, 0.1778], ["Ga", 0.0, 0.5, 0.219], ["Ga", 0.1667, 0.8333, 0.219], ["Ga", 0.0, 0.0, 0.219], ["Ga", 0.1667, 0.3333, 0.219], ["Ga", 0.3333, 0.6667, 0.219], ["Ga", 0.3333, 0.1667, 0.219], ["Ga", 0.5, 0.5, 0.219], ["Ga", 0.6667, 0.8333, 0.219], ["Ga", 0.5, 0.0, 0.219], ["Ga", 0.6667, 0.3333, 0.219], ["Ga", 0.8333, 0.6667, 0.219], ["Ga", 0.8333, 0.1667, 0.219], ["N", 0.1667, 0.6667, 0.2325], ["N", 0.3333, 1.0, 0.2325], ["N", 0.1667, 0.1667, 0.2325], ["N", 0.3333, 0.5, 0.2325], ["N", 0.5, 0.8333, 0.2325], ["N", 0.5, 0.3333, 0.2325], ["N", 0.6667, 0.6667, 0.2325], ["N", 0.8333, 1.0, 0.2325], ["N", 0.6667, 0.1667, 0.2325], ["N", 0.8333, 0.5, 0.2325], ["N", 0.0, 0.8333, 0.2325], ["N", 1.0, 0.3333, 0.2325], ["H", 0.3333, 1.0, 0.254], ["H", 0.1667, 0.1667, 0.254], ["H", 0.3333, 0.5, 0.254], ["H", 0.5, 0.8333, 0.254], ["H", 0.6667, 0.6667, 0.254], ["H", 0.6667, 0.1667, 0.254], ["H", 0.8333, 0.5, 0.254], ["H", 0.0, 0.8333, 0.254], ["H", 1.0, 0.3333, 0.254], ["O", 0.1663, 0.8432, 0.8676], ["O", 0.7534, 0.9521, 0.825], ["La", 0.2618, 0.026, 0.6702], ["O", 0.3086, 0.4339, 0.8352], ["La", 0.8184, 0.8889, 0.6816], ["O", 0.1501, 0.8701, 0.7703], ["O", 0.8785, 0.9857, 0.9047], ["O", 0.6023, 0.0265, 0.8812], ["O", 0.5016, 0.1096, 0.6801], ["O", 0.1386, 0.9537, 0.9148], ["O", 0.8601, 0.8061, 0.8584], ["La", 0.0818, 0.3915, 0.7399], ["O", 0.7142, 0.6223, 0.6766], ["O", 0.3854, 0.2457, 0.7818], ["La", 0.7903, 0.766, 0.9304], ["La", 0.9969, 0.5691, 0.7892], ["O", 0.9938, 0.747, 0.818], ["La", 0.3093, 0.6037, 0.8067], ["O", 0.5209, 0.5007, 0.6307], ["La", 0.2224, 0.7754, 0.726], ["O", 0.1495, 0.8611, 0.6303], ["O", 0.0817, 0.5445, 0.8385], ["Al", 0.1571, 0.2311, 0.6955], ["O", 0.8108, 0.366, 0.8036], ["O", 0.7261, 0.0249, 0.6857], ["O", 0.0186, 0.5054, 0.6312], ["La", 0.4972, 0.8846, 0.6617], ["O", 0.7833, 0.3744, 0.6906], ["O", 0.4772, 0.7918, 0.8416], ["La", 0.0095, 0.2022, 0.931], ["O", 0.3321, 0.2967, 0.6843], ["Al", 0.1765, 0.821, 0.9035], ["La", 0.6275, 0.4015, 0.7938], ["La", 0.8516, 0.1806, 0.7984], ["O", 0.2826, 0.8177, 0.8098], ["O", 0.6463, 0.3161, 0.9621], ["La", 0.6807, 0.1542, 0.7184], ["La", 0.4179, 0.0317, 0.7716], ["O", 0.5727, 0.0352, 0.8066], ["La", 0.4016, 0.9501, 0.852], ["O", 0.8357, 0.6659, 0.6271], ["La", 0.8809, 0.4856, 0.934], ["O", 0.4847, 0.9252, 0.7393], ["O", 0.499, 0.9935, 0.9626], ["La", 0.821, 0.8, 0.8034], ["O", 0.6414, 0.7822, 0.9604], ["O", 0.1989, 0.8654, 0.9636], ["O", 0.9854, 0.0143, 0.7866], ["Al", 0.1742, 0.003, 0.9497], ["O", 0.7197, 0.3272, 0.628], ["O", 0.7669, 0.5518, 0.9025], ["O", 0.6788, 0.4965, 0.8412], ["La", 0.4145, 0.2908, 0.732], ["La", 0.0482, 0.9725, 0.7399], ["Al", 0.4905, 0.3016, 0.9477], ["O", 0.1699, 0.229, 0.7336], ["O", 0.2905, 0.6094, 0.7543], ["La", 0.6426, 0.1341, 0.9229], ["O", 0.0247, 0.0046, 0.962], ["O", 0.328, 0.1587, 0.9617], ["O", 0.4896, 0.4539, 0.9601], ["La", 0.1089, 0.3876, 0.865], ["O", 0.008, 0.5608, 0.7403], ["O", 0.3165, 0.6912, 0.9632], ["La", 0.0137, 0.6734, 0.6581], ["O", 0.0925, 0.3705, 0.7902], ["La", 0.8024, 0.5868, 0.7235], ["O", 0.0552, 0.0554, 0.687], ["La", 0.1929, 0.222, 0.8053], ["O", 0.7958, 0.8235, 0.7287], ["O", 0.6771, 0.8013, 0.6338], ["O", 0.4745, 0.7069, 0.6889], ["La", 0.3711, 0.5488, 0.9347], ["Al", 0.6806, 0.6456, 0.6414], ["La", 0.3214, 0.499, 0.6583], ["O", 0.0424, 0.1747, 0.846], ["O", 0.1724, 0.3681, 0.9621], ["Al", 0.1598, 0.8765, 0.8077], ["O", 0.0117, 0.7732, 0.7047], ["Al", 0.3452, 0.8512, 0.9503], ["O", 0.2313, 0.0365, 0.8263], ["La", 0.5488, 0.4533, 0.8794], ["O", 0.0553, 0.6464, 0.9084], ["O", 0.5143, 0.2693, 0.9127], ["La", 0.062, 0.9986, 0.8684], ["La", 0.5817, 0.3319, 0.6605], ["O", 0.5646, 0.519, 0.7407], ["O", 0.5932, 0.2494, 0.7516], ["O", 0.5706, 0.6541, 0.901], ["La", 0.9034, 0.2873, 0.6543], ["O", 0.5629, 0.751, 0.7891], ["O", 0.2606, 0.8054, 0.6791], ["La", 0.5349, 0.7198, 0.7375], ["O", 0.3457, 0.8668, 0.914], ["O", 0.3602, 0.6892, 0.631], ["Al", 0.5836, 0.8837, 0.8121], ["O", 0.1065, 0.356, 0.6894], ["O", 0.3789, 0.1695, 0.6316], ["La", 0.9271, 0.6184, 0.8607], ["O", 0.1443, 0.3253, 0.6318], ["O", 0.894, 0.3084, 0.907], ["O", 0.8307, 0.184, 0.9604], ["O", 0.2301, 0.3744, 0.9041], ["O", 0.2803, 0.0325, 0.7249], ["O", 0.7881, 0.1008, 0.6275], ["La", 0.6847, 0.8736, 0.8726], ["O", 0.863, 0.6551, 0.9624], ["O", 0.809, 0.6032, 0.7753], ["O", 0.8608, 0.1991, 0.7514]]}, "structure_after_r2scan": {"lattice_angstrom": [[9.567, 5.524, 0.0], [-9.567, 5.524, 0.0], [0.0, 0.0, 47.432]], "sites_fractional": [["Ga", 0.0021, 0.5016, 0.5927], ["Ga", 0.164, 0.8365, 0.5936], ["Ga", 0.0028, 0.9997, 0.5849], ["Ga", 0.1622, 0.3338, 0.5938], ["Ga", 0.3345, 0.6717, 0.5928], ["Ga", 0.3401, 0.1695, 0.5941], ["Ga", 0.4989, 0.4983, 0.5907], ["Ga", 0.6719, 0.8341, 0.5936], ["Ga", 0.5019, 0.0017, 0.5836], ["Ga", 0.6743, 0.3334, 0.591], ["Ga", 0.8332, 0.6636, 0.5887], ["Ga", 0.8315, 0.1601, 0.5913], ["N", 0.1683, 0.6718, 0.5788], ["N", 0.3326, 0.9997, 0.5782], ["N", 0.1713, 0.1689, 0.5792], ["N", 0.3319, 0.5012, 0.5789], ["N", 0.5066, 0.8354, 0.5782], ["N", 0.5044, 0.3339, 0.5781], ["N", 0.6651, 0.6666, 0.5774], ["N", 0.8342, 0.9951, 0.5769], ["N", 0.669, 0.1655, 0.5761], ["N", 0.8375, 0.5, 0.5767], ["N", 1.0, 0.8323, 0.5765], ["N", 0.9969, 0.3317, 0.5782], ["Ga", 0.1664, 0.6671, 0.5378], ["Ga", 0.3308, 0.9998, 0.5366], ["Ga", 0.1693, 0.1695, 0.5371], ["Ga", 0.3328, 0.5001, 0.5377], ["Ga", 0.5009, 0.8313, 0.5365], ["Ga", 0.501, 0.3337, 0.5373], ["Ga", 0.666, 0.6667, 0.5368], ["Ga", 0.8317, 0.999, 0.5361], ["Ga", 0.6687, 0.1685, 0.5356], ["Ga", 0.8344, 0.4995, 0.5365], ["Ga", 0.0, 0.8319, 0.5358], ["Ga", 1.0, 0.3339, 0.5375], ["N", 0.0, 0.5, 0.5233], ["N", 0.1667, 0.8333, 0.5233], ["N", 0.0, 0.0, 0.5233], ["N", 0.1667, 0.3333, 0.5233], ["N", 0.3333, 0.6667, 0.5233], ["N", 0.3333, 0.1667, 0.5233], ["N", 0.5, 0.5, 0.5233], ["N", 0.6667, 0.8333, 0.5233], ["N", 0.5, 0.0, 0.5233], ["N", 0.6667, 0.3333, 0.5233], ["N", 0.8333, 0.6667, 0.5233], ["N", 0.8333, 0.1667, 0.5233], ["Ga", 0.0, 0.5, 0.482], ["Ga", 0.1667, 0.8333, 0.482], ["Ga", 0.0, 0.0, 0.482], ["Ga", 0.1667, 0.3333, 0.482], ["Ga", 0.3333, 0.6667, 0.482], ["Ga", 0.3333, 0.1667, 0.482], ["Ga", 0.5, 0.5, 0.482], ["Ga", 0.6667, 0.8333, 0.482], ["Ga", 0.5, 0.0, 0.482], ["Ga", 0.6667, 0.3333, 0.482], ["Ga", 0.8333, 0.6667, 0.482], ["Ga", 0.8333, 0.1667, 0.482], ["N", 0.1667, 0.6667, 0.4685], ["N", 0.3333, 1.0, 0.4685], ["N", 0.1667, 0.1667, 0.4685], ["N", 0.3333, 0.5, 0.4685], ["N", 0.5, 0.8333, 0.4685], ["N", 0.5, 0.3333, 0.4685], ["N", 0.6667, 0.6667, 0.4685], ["N", 0.8333, 1.0, 0.4685], ["N", 0.6667, 0.1667, 0.4685], ["N", 0.8333, 0.5, 0.4685], ["N", 0.0, 0.8333, 0.4685], ["N", 1.0, 0.3333, 0.4685], ["Ga", 0.1667, 0.6667, 0.4273], ["Ga", 0.3333, 1.0, 0.4273], ["Ga", 0.1667, 0.1667, 0.4273], ["Ga", 0.3333, 0.5, 0.4273], ["Ga", 0.5, 0.8333, 0.4273], ["Ga", 0.5, 0.3333, 0.4273], ["Ga", 0.6667, 0.6667, 0.4273], ["Ga", 0.8333, 1.0, 0.4273], ["Ga", 0.6667, 0.1667, 0.4273], ["Ga", 0.8333, 0.5, 0.4273], ["Ga", 0.0, 0.8333, 0.4273], ["Ga", 1.0, 0.3333, 0.4273], ["N", 0.0, 0.5, 0.4138], ["N", 0.1667, 0.8333, 0.4138], ["N", 0.0, 0.0, 0.4138], ["N", 0.1667, 0.3333, 0.4138], ["N", 0.3333, 0.6667, 0.4138], ["N", 0.3333, 0.1667, 0.4138], ["N", 0.5, 0.5, 0.4138], ["N", 0.6667, 0.8333, 0.4138], ["N", 0.5, 0.0, 0.4138], ["N", 0.6667, 0.3333, 0.4138], ["N", 0.8333, 0.6667, 0.4138], ["N", 0.8333, 0.1667, 0.4138], ["Ga", 0.0, 0.5, 0.3725], ["Ga", 0.1667, 0.8333, 0.3725], ["Ga", 0.0, 0.0, 0.3725], ["Ga", 0.1667, 0.3333, 0.3725], ["Ga", 0.3333, 0.6667, 0.3725], ["Ga", 0.3333, 0.1667, 0.3725], ["Ga", 0.5, 0.5, 0.3725], ["Ga", 0.6667, 0.8333, 0.3725], ["Ga", 0.5, 0.0, 0.3725], ["Ga", 0.6667, 0.3333, 0.3725], ["Ga", 0.8333, 0.6667, 0.3725], ["Ga", 0.8333, 0.1667, 0.3725], ["N", 0.1667, 0.6667, 0.359], ["N", 0.3333, 1.0, 0.359], ["N", 0.1667, 0.1667, 0.359], ["N", 0.3333, 0.5, 0.359], ["N", 0.5, 0.8333, 0.359], ["N", 0.5, 0.3333, 0.359], ["N", 0.6667, 0.6667, 0.359], ["N", 0.8333, 1.0, 0.359], ["N", 0.6667, 0.1667, 0.359], ["N", 0.8333, 0.5, 0.359], ["N", 0.0, 0.8333, 0.359], ["N", 1.0, 0.3333, 0.359], ["H", 0.3333, 1.0, 0.3375], ["H", 0.1667, 0.1667, 0.3375], ["H", 0.3333, 0.5, 0.3375], ["H", 0.5, 0.8333, 0.3375], ["H", 0.6667, 0.6667, 0.3375], ["H", 0.6667, 0.1667, 0.3375], ["H", 0.8333, 0.5, 0.3375], ["H", 0.0, 0.8333, 0.3375], ["H", 1.0, 0.3333, 0.3375], ["Ga", 0.9988, 0.497, 0.0084], ["Ga", 0.1639, 0.8363, 0.0024], ["Ga", 0.9969, 0.0031, 0.0005], ["Ga", 0.1684, 0.3391, 0.9993], ["Ga", 0.3326, 0.6719, 0.001], ["Ga", 0.3294, 0.1656, 0.0015], ["Ga", 0.5008, 0.4984, 0.9989], ["Ga", 0.6599, 0.8276, 0.9979], ["Ga", 0.5014, 0.0024, 0.0007], ["Ga", 0.6614, 0.3283, 0.9999], ["Ga", 0.8343, 0.669, 0.9995], ["Ga", 0.8275, 0.1652, 0.9985], ["N", 0.1633, 0.6682, 0.0147], ["N", 0.3333, 0.0016, 0.0147], ["N", 0.1654, 0.1709, 0.0138], ["N", 0.3369, 0.5059, 0.013], ["N", 0.4996, 0.8352, 0.0141], ["N", 0.4972, 0.3317, 0.0139], ["N", 0.6659, 0.6632, 0.0132], ["N", 0.8276, 0.9979, 0.0125], ["N", 0.6655, 0.1673, 0.0141], ["N", 0.8301, 0.4973, 0.0132], ["N", 0.9982, 0.8361, 0.0143], ["N", 0.9974, 0.3296, 0.0144], ["Ga", 0.1683, 0.6687, 0.0561], ["Ga", 0.3345, 0.0011, 0.0552], ["Ga", 0.1664, 0.1672, 0.0547], ["Ga", 0.3345, 0.5008, 0.0542], ["Ga", 0.5012, 0.8342, 0.0546], ["Ga", 0.4994, 0.3335, 0.0547], ["Ga", 0.666, 0.6664, 0.0541], ["Ga", 0.8318, 0.9991, 0.0538], ["Ga", 0.6666, 0.1666, 0.0547], ["Ga", 0.8304, 0.4997, 0.0553], ["Ga", 0.9992, 0.8339, 0.055], ["Ga", 0.9995, 0.3301, 0.0555], ["N", 0.0, 0.5, 0.0682], ["N", 0.1667, 0.8333, 0.0682], ["N", 0.0, 0.0, 0.0682], ["N", 0.1667, 0.3333, 0.0682], ["N", 0.3333, 0.6667, 0.0682], ["N", 0.3333, 0.1667, 0.0682], ["N", 0.5, 0.5, 0.0682], ["N", 0.6667, 0.8333, 0.0682], ["N", 0.5, 0.0, 0.0682], ["N", 0.6667, 0.3333, 0.0682], ["N", 0.8333, 0.6667, 0.0682], ["N", 0.8333, 0.1667, 0.0682], ["Ga", 0.0, 0.5, 0.1095], ["Ga", 0.1667, 0.8333, 0.1095], ["Ga", 0.0, 0.0, 0.1095], ["Ga", 0.1667, 0.3333, 0.1095], ["Ga", 0.3333, 0.6667, 0.1095], ["Ga", 0.3333, 0.1667, 0.1095], ["Ga", 0.5, 0.5, 0.1095], ["Ga", 0.6667, 0.8333, 0.1095], ["Ga", 0.5, 0.0, 0.1095], ["Ga", 0.6667, 0.3333, 0.1095], ["Ga", 0.8333, 0.6667, 0.1095], ["Ga", 0.8333, 0.1667, 0.1095], ["N", 0.1667, 0.6667, 0.123], ["N", 0.3333, 1.0, 0.123], ["N", 0.1667, 0.1667, 0.123], ["N", 0.3333, 0.5, 0.123], ["N", 0.5, 0.8333, 0.123], ["N", 0.5, 0.3333, 0.123], ["N", 0.6667, 0.6667, 0.123], ["N", 0.8333, 1.0, 0.123], ["N", 0.6667, 0.1667, 0.123], ["N", 0.8333, 0.5, 0.123], ["N", 0.0, 0.8333, 0.123], ["N", 1.0, 0.3333, 0.123], ["Ga", 0.1667, 0.6667, 0.1643], ["Ga", 0.3333, 1.0, 0.1643], ["Ga", 0.1667, 0.1667, 0.1643], ["Ga", 0.3333, 0.5, 0.1643], ["Ga", 0.5, 0.8333, 0.1643], ["Ga", 0.5, 0.3333, 0.1643], ["Ga", 0.6667, 0.6667, 0.1643], ["Ga", 0.8333, 1.0, 0.1643], ["Ga", 0.6667, 0.1667, 0.1643], ["Ga", 0.8333, 0.5, 0.1643], ["Ga", 0.0, 0.8333, 0.1643], ["Ga", 1.0, 0.3333, 0.1643], ["N", 0.0, 0.5, 0.1778], ["N", 0.1667, 0.8333, 0.1778], ["N", 0.0, 0.0, 0.1778], ["N", 0.1667, 0.3333, 0.1778], ["N", 0.3333, 0.6667, 0.1778], ["N", 0.3333, 0.1667, 0.1778], ["N", 0.5, 0.5, 0.1778], ["N", 0.6667, 0.8333, 0.1778], ["N", 0.5, 0.0, 0.1778], ["N", 0.6667, 0.3333, 0.1778], ["N", 0.8333, 0.6667, 0.1778], ["N", 0.8333, 0.1667, 0.1778], ["Ga", 0.0, 0.5, 0.219], ["Ga", 0.1667, 0.8333, 0.219], ["Ga", 0.0, 0.0, 0.219], ["Ga", 0.1667, 0.3333, 0.219], ["Ga", 0.3333, 0.6667, 0.219], ["Ga", 0.3333, 0.1667, 0.219], ["Ga", 0.5, 0.5, 0.219], ["Ga", 0.6667, 0.8333, 0.219], ["Ga", 0.5, 0.0, 0.219], ["Ga", 0.6667, 0.3333, 0.219], ["Ga", 0.8333, 0.6667, 0.219], ["Ga", 0.8333, 0.1667, 0.219], ["N", 0.1667, 0.6667, 0.2325], ["N", 0.3333, 1.0, 0.2325], ["N", 0.1667, 0.1667, 0.2325], ["N", 0.3333, 0.5, 0.2325], ["N", 0.5, 0.8333, 0.2325], ["N", 0.5, 0.3333, 0.2325], ["N", 0.6667, 0.6667, 0.2325], ["N", 0.8333, 1.0, 0.2325], ["N", 0.6667, 0.1667, 0.2325], ["N", 0.8333, 0.5, 0.2325], ["N", 0.0, 0.8333, 0.2325], ["N", 1.0, 0.3333, 0.2325], ["H", 0.3333, 1.0, 0.254], ["H", 0.1667, 0.1667, 0.254], ["H", 0.3333, 0.5, 0.254], ["H", 0.5, 0.8333, 0.254], ["H", 0.6667, 0.6667, 0.254], ["H", 0.6667, 0.1667, 0.254], ["H", 0.8333, 0.5, 0.254], ["H", 0.0, 0.8333, 0.254], ["H", 1.0, 0.3333, 0.254], ["O", 0.152, 0.8538, 0.8669], ["O", 0.7383, 0.9702, 0.825], ["La", 0.238, 0.0373, 0.6706], ["O", 0.2968, 0.4525, 0.835], ["La", 0.8021, 0.9033, 0.6804], ["O", 0.1287, 0.8889, 0.7703], ["O", 0.8637, 0.9992, 0.9049], ["O", 0.5874, 0.0431, 0.8805], ["O", 0.4807, 0.1216, 0.6809], ["O", 0.1169, 0.9472, 0.915], ["O", 0.8373, 0.8152, 0.8587], ["La", 0.0704, 0.4133, 0.7397], ["O", 0.7025, 0.6352, 0.6764], ["O", 0.3705, 0.2588, 0.7815], ["La", 0.7837, 0.7802, 0.9294], ["La", 0.9817, 0.5903, 0.7881], ["O", 0.9799, 0.768, 0.8183], ["La", 0.293, 0.6236, 0.8063], ["O", 0.5146, 0.5078, 0.6301], ["La", 0.2036, 0.7955, 0.7267], ["O", 0.1319, 0.8665, 0.6299], ["O", 0.0713, 0.5614, 0.8372], ["Al", 0.1457, 0.2514, 0.6948], ["O", 0.8004, 0.385, 0.8026], ["O", 0.7087, 0.0414, 0.6841], ["O", 0.0097, 0.5123, 0.6311], ["La", 0.4762, 0.9002, 0.6637], ["O", 0.7742, 0.385, 0.6881], ["O", 0.4615, 0.811, 0.841], ["La", 0.9995, 0.2128, 0.9304], ["O", 0.3187, 0.3083, 0.6832], ["Al", 0.1619, 0.8211, 0.9023], ["La", 0.6134, 0.4142, 0.7936], ["La", 0.8414, 0.198, 0.7977], ["O", 0.2707, 0.8412, 0.8085], ["O", 0.6371, 0.3198, 0.9613], ["La", 0.6686, 0.1714, 0.7186], ["La", 0.4029, 0.0497, 0.7715], ["O", 0.56, 0.056, 0.8061], ["La", 0.3873, 0.9692, 0.8513], ["O", 0.8221, 0.6549, 0.6269], ["La", 0.8704, 0.4987, 0.9329], ["O", 0.4708, 0.9455, 0.738], ["O", 0.4902, 0.9962, 0.9621], ["La", 0.8056, 0.819, 0.8026], ["O", 0.6331, 0.786, 0.9609], ["O", 0.1898, 0.8683, 0.9636], ["O", 0.9681, 0.0364, 0.7865], ["Al", 0.163, 0.0038, 0.9493], ["O", 0.7042, 0.3143, 0.6277], ["O", 0.7588, 0.5693, 0.9025], ["O", 0.6613, 0.5009, 0.8414], ["La", 0.4002, 0.3072, 0.7315], ["La", 0.0303, 0.996, 0.7398], ["Al", 0.4809, 0.3064, 0.9471], ["O", 0.1565, 0.2496, 0.7325], ["O", 0.2722, 0.6336, 0.7545], ["La", 0.6351, 0.1432, 0.9225], ["O", 0.0181, 0.0122, 0.9619], ["O", 0.3209, 0.1593, 0.961], ["O", 0.4805, 0.4569, 0.9601], ["La", 0.1019, 0.4072, 0.8644], ["O", 0.9899, 0.5811, 0.7387], ["O", 0.3096, 0.6974, 0.9632], ["La", 0.0005, 0.6769, 0.6596], ["O", 0.082, 0.3886, 0.7897], ["La", 0.7854, 0.6104, 0.7236], ["O", 0.0362, 0.0783, 0.6854], ["La", 0.1822, 0.2406, 0.8059], ["O", 0.7788, 0.8393, 0.7284], ["O", 0.6793, 0.8087, 0.6322], ["O", 0.4644, 0.7223, 0.6886], ["La", 0.3645, 0.5573, 0.9346], ["Al", 0.6747, 0.6518, 0.641], ["La", 0.319, 0.5164, 0.6586], ["O", 0.033, 0.1902, 0.8471], ["O", 0.1657, 0.3727, 0.9623], ["Al", 0.1448, 0.8957, 0.8076], ["O", 0.9958, 0.7986, 0.7022], ["Al", 0.3355, 0.8557, 0.9497], ["O", 0.217, 0.0535, 0.8267], ["La", 0.5358, 0.4688, 0.8793], ["O", 0.047, 0.643, 0.905], ["O", 0.501, 0.2806, 0.9118], ["La", 0.0437, 0.0054, 0.8679], ["La", 0.5712, 0.3377, 0.6597], ["O", 0.5466, 0.5378, 0.7395], ["O", 0.5803, 0.2695, 0.7506], ["O", 0.5575, 0.6696, 0.9013], ["La", 0.8943, 0.2948, 0.6553], ["O", 0.5489, 0.7729, 0.7887], ["O", 0.2416, 0.8146, 0.6794], ["La", 0.5194, 0.7398, 0.7378], ["O", 0.3299, 0.8675, 0.9135], ["O", 0.3584, 0.7065, 0.6302], ["Al", 0.5696, 0.9044, 0.8119], ["O", 0.1021, 0.3816, 0.6887], ["O", 0.3682, 0.1723, 0.6312], ["La", 0.9104, 0.6265, 0.8592], ["O", 0.1487, 0.3407, 0.6313], ["O", 0.8745, 0.3139, 0.9083], ["O", 0.8226, 0.1841, 0.9608], ["O", 0.2195, 0.3906, 0.904], ["O", 0.2599, 0.0487, 0.7242], ["O", 0.8069, 0.1097, 0.6276], ["La", 0.6673, 0.8865, 0.872], ["O", 0.8576, 0.6672, 0.9619], ["O", 0.7909, 0.6218, 0.7757], ["O", 0.851, 0.2186, 0.7504]]}, "definitions": "The barrier for holes is the channel's valence edge less the insulator's, and that for electrons is the insulator's conduction edge less the channel's. By our own rule, the glass's valence edge passes over one filled level for every 20 anions, which in oxides usually puts it 0.2 to 0.7 eV under the highest, and with nitrogen can put it further. Its conduction edge passes over up to as many empty levels that are spread over fewer than ten atoms.", "run_times": ["r²SCAN and HSE06 on the channel's crystal (4 atoms): 11 s on 16 vCPUs (Intel Xeon).", "melt, quench and vibrations of the glass with PET-MAD, 6 runs (100 atoms): 1,351 to 2,062 s each on 4 vCPUs (AMD EPYC).", "r²SCAN relaxation of the glass in the DFT code, 6 runs (100 atoms): 191 to 629 s each on 16 vCPUs (AMD EPYC, Intel Xeon).", "levels of the glass in the DFT code, once with HSE06 and twice with dielectric-dependent PBE0, 6 runs (100 atoms): 270 to 634 s each on 16 vCPUs (AMD EPYC, Intel Xeon).", "melt and quench of the insulator on the channel with PET-MAD, 10 runs (277 atoms): 953 to 3,309 s each on 16 vCPUs (AMD EPYC, Intel Xeon).", "r²SCAN relaxation of the stack in the DFT code, 10 runs (367 atoms): 498 to 1,137 s each on 16 vCPUs (AMD EPYC, Intel Xeon)."]}